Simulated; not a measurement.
{"property": "XPS core-level shifts at a defect", "host": "bulk 2H-WSe₂", "formula": "WSe2", "space_group": "P6_3/mmc", "defect": "N on a site of Se next to an interstitial H", "symbol": "N_Se–H_i(0)", "charge": 0, "series": ["Core-level shifts of N in bulk 2H-WSe₂", "Core-level shifts of the host's atoms around a guest on a site of Se next to an interstitial H in bulk 2H-WSe₂"], "method": "Every value is calculated by DFT, and not measured, in the plane-wave PAW program VASP 6.6.1. The cell has 120 sites, on the measured lattice (Schutte et al., Journal of Solid State Chemistry, 1987, doi:10.1016/0022-4596(87)90057-0), with one mean-value k-point, a cutoff of 410 eV and the PAW files H, N, Se_GW and W_sv. The start is the lowest state of this charge in an earlier search of many sites, shapes and spins, in r²SCAN and HSE06. Its relaxation is in the meta-GGA r²SCAN, as a closed shell. That state's bonds, charges and core levels are used to choose at most three atoms, within 5.5 Å of the defect. On that structure, r²SCAN, the screened hybrid HSE06 and the GGA PBEsol give each one's binding energy as the difference of two total energies (ΔSCF), without and with a whole core hole. Its electron leaves the cell, the valence electrons relax, and the atoms and the other core electrons are held. The hole has no spin, and there is no spin–orbit coupling. Such an energy holds a constant of the PAW file, so only its shift is given, from a reference in the same supercell. Our own code aligns each cell with the perfect one by its far atoms' core levels, and takes out the potential of a charged defect's images, as Kumagai and Oba's point charges (Phys. Rev. B 89, 195205) in the crystal's calculated static permittivity. Bader charges are from critic2, with the smooth valence density summed in the whole density's basins, so they can differ from all-electron ones. The warm-ups start from neutral atoms' density, which in a charged cell draws a harmless warning from VASP's mixer (BRMIX).", "definitions": "A positive shift is to a higher binding energy. It's that between two peaks of one sample, with one Fermi level, in the limit of few defects. A defect that moves the Fermi level also moves all the peaks together, which isn't counted. A charged defect's own potential is counted, with no screening by free carriers or by a nearby defect of the other sign. The initial-state part is from the Kohn–Sham core level in the ground state, and the screening part is the rest, which is negative where the electrons screen the hole better than at the reference. The final state is the one that an SCF with a closed shell reached, and there are no satellites, widths or intensities. Few atoms lie beside a dilute defect, so a shift doesn't show that its peak could be seen. A small v is a vacancy.", "lab_check": "This method missed its lab check, whose mark was a mean miss of 25%. On 36 shifts of a host's atom with one or two known bonds changed, r²SCAN's mean miss was 0.63 eV, or 56% of the measured shifts' mean size (59% in HSE06 and 52% in PBEsol). Of the 34 that were measured at 0.3 eV or more, it gave 33 the right sign and 1 almost no shift, but it gave the smaller shift of Si–H in silicon the wrong sign. All are lines of O, C, Si, Ge or As, so no metal's line was checked, and none was measured at a lone defect in a bulk crystal. They are of the same bond at a surface, at an interface or in a film, where its strain, screening and charge differ. Our shift was too large in 13 of the 14 where our defect was charged (mostly O–H), and too small in 15 of the 22 where it was neutral. On 6 shifts between two forms of a guest, mostly in heavily doped or implanted samples, r²SCAN's mean miss was 2.55 eV (89%), with every sign right. Most of that miss is from two shifts in SiO₂ between forms of opposite charge, which it made about 2.5 times too large.", "known_error": "In our tests in r²SCAN, a cell about twice as large moved 35 shifts at 16 charged defects by a mean 0.02 eV (1.5% of their mean size) and at most 0.08, and 12 shifts at 6 neutral ones by a mean 0.04 eV (6%) and at most 0.15, at a deep defect in silicon. A cutoff of 600 eV with harder PAW files for the light elements moved 20 shifts by a mean 0.01 eV (0.7%). Like atoms' core levels in the perfect cells differ by up to 0.04 eV, and mostly by under 0.01, so a shift of under 0.1 eV means little. Searching 61 defects again, with three times the random moves, found a lower state at 7 of their 183 stable charges (4%).", "notes": ["H has no core level."], "lines": [{"line": "N 1s", "atom": "N1", "which": "the defect's own N", "neighbours_in_r²SCAN": "1 H at 1.02 Å and 3 W at 2.10 Å", "Bader_charge_in_r²SCAN_e": -1.38, "against": "the line of N_Se(-1) in the same crystal", "shift_eV": {"r²SCAN": 1.87, "HSE06": 1.89, "PBEsol": 1.78}, "agreement_between_methods": "The three methods agree on the sign. They span 0.11 eV, or 6% of their mean size.", "parts_in_r²SCAN_eV": {"initial_state": 1.31, "screening": 0.56}, "alignment_and_images_included_in_r²SCAN_eV": 0.26, "reference_sites_in_r²SCAN": [{"neighbours": "3 W at 2.02 Å", "Bader_charge_e": -1.25}]}, {"line": "W 4f", "atom": "W3", "which": "the W whose bonds the defect changes most, or one of several such, which is on or near a site of its own, 2.1 Å from the nearest part of the defect", "neighbours_in_r²SCAN": "1 N at 2.10 Å and 5 Se at 2.53 Å", "Bader_charge_in_r²SCAN_e": 1.27, "against": "the line of W in the perfect crystal", "shift_eV": {"r²SCAN": 0.12, "HSE06": 0.12, "PBEsol": 0.11}, "agreement_between_methods": "The three methods agree on the sign. They span 0.01 eV, or 9% of their mean size.", "parts_in_r²SCAN_eV": {"initial_state": 0.1, "screening": 0.02}, "alignment_and_images_included_in_r²SCAN_eV": -0.04, "reference_sites_in_r²SCAN": [{"neighbours": "6 Se at 2.52 to 2.53 Å", "Bader_charge_e": 1.1}]}, {"line": "Se 3d", "atom": "Se12", "which": "of the Se at and around the defect, the one with the largest initial-state shift, which is on or near a site of its own, 3.2 Å from the nearest part of the defect", "neighbours_in_r²SCAN": "3 W at 2.52 to 2.54 Å", "Bader_charge_in_r²SCAN_e": -0.56, "against": "the line of Se in the perfect crystal", "shift_eV": {"r²SCAN": -0.04, "HSE06": -0.04, "PBEsol": -0.04}, "agreement_between_methods": "The three methods agree that it's within 0.1 eV of zero. They span 0.00 eV.", "parts_in_r²SCAN_eV": {"initial_state": -0.04, "screening": 0.0}, "alignment_and_images_included_in_r²SCAN_eV": -0.04, "reference_sites_in_r²SCAN": [{"neighbours": "3 W at 2.52 to 2.53 Å", "Bader_charge_e": -0.55}]}], "structure_in_r²SCAN": {"shape": "One N lies 0.64 Å from a 3-fold site of Se, with 1 H at 1.02 Å and 3 W at 2.10 Å. One H lies between the sites, with 1 N at 1.02 Å, 3 W at 2.76 Å and 6 Se at 3.23 to 3.24 Å. Those two atoms are 1.02 Å apart.", "largest_force_eV_per_Å": 0.03, "triplet_above_the_closed_shell_at_this_structure_and_k_point_eV": 1.36, "nearest_and_most_shifted_atoms": {"columns": "atom, x, y and z (Å from the defect's middle), Bader charge (e), and initial-state shift (eV; N 1s, Se 3d and W 4f) from its own site in the perfect crystal, or for one of the defect's own atoms from its reference", "rows": ["N1 0.000 0.000 -0.509 -1.38 +1.31", "H2 0.001 0.000 0.509 +0.46 –", "W3 -1.570 -0.907 -1.577 +1.27 +0.10", "W4 0.000 1.813 -1.578 +1.26 +0.10", "W5 1.570 -0.907 -1.577 +1.26 +0.10", "Se6 0.000 0.000 -3.339 -0.53 -0.01", "Se7 1.603 2.783 0.129 -0.56 -0.04", "Se8 3.212 -0.002 0.128 -0.56 -0.04", "Se9 -1.608 -2.780 0.126 -0.56 -0.04", "Se10 -3.213 -0.002 0.127 -0.56 -0.04", "Se11 1.610 -2.782 0.128 -0.56 -0.04", "Se12 -1.606 2.786 0.127 -0.56 -0.04", "Se13 1.629 -0.944 3.278 -0.56 +0.02", "Se14 -0.007 1.891 3.278 -0.56 +0.02", "Se15 -1.642 -0.944 3.280 -0.56 +0.02", "W16 3.272 1.890 -1.535 +1.10 -0.02"]}, "references": {"N_Se(-1)": "One N lies 0.70 Å from a 3-fold site of Se, with 3 W at 2.02 Å."}, "primitive_cell_Å": ["3.2820 0.0000 0.0000", "-1.6410 2.8423 0.0000", "0.0000 0.0000 12.9600"], "supercell_matrix": [[0, -4, 0], [1, 0, 1], [-5, -3, 0]], "nearest_image_Å": 13.1}, "run_times": ["r²SCAN relaxation in VASP, with core levels and a triplet's single point, 2 runs (120 to 121 atoms): 810 to 857 s each on 16 vCPUs (AMD EPYC).", "r²SCAN relaxation of the perfect cell in VASP, with core levels (120 atoms): 370 s on 16 vCPUs (AMD EPYC).", "r²SCAN single point in VASP, and its Bader charges in critic2, 3 runs (120 to 121 atoms): 210 to 389 s each on 16 vCPUs (AMD EPYC).", "r²SCAN single points without a core hole and with each, in VASP, from a semilocal warm-up, 4 runs (120 to 121 atoms): 306 to 1,203 s each on 16 vCPUs (AMD EPYC).", "HSE06 single point without a core hole, in VASP, from a semilocal warm-up, 3 runs (120 to 121 atoms): 1,590 to 1,890 s each on 16 vCPUs (AMD EPYC).", "HSE06 single point with a core hole, in VASP, from a semilocal warm-up, 6 runs (120 to 121 atoms): 931 to 1,933 s each on 16 vCPUs (AMD EPYC, Intel Xeon).", "PBEsol single points without a core hole and with each, in VASP, from a semilocal warm-up, 4 runs (120 to 121 atoms): 191 to 645 s each on 16 vCPUs (AMD EPYC, Intel Xeon).", "PBEsol single point without a core hole, in VASP, from a semilocal warm-up (120 atoms): 175 s on 16 vCPUs (AMD EPYC)."]}